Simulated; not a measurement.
{"formula": "Ca5Mg2Al", "space_group": "Pbam", "property": "orbital make-up of the electronic states", "method": {"name": "r²SCAN, with Löwdin's projections of the states", "program": "our DFT code", "known_error": "In our tests on 61 crystals, our DFT code and VASP agreed within 0.05 eV on a centre and 1 point on a share nine times in ten, but another choice of orbitals often changes a share by 10 to 60% of itself, and typically moves a centre by 0.1 eV, or by 0.3 for an early metal's d and 0.7 for a metal's p."}, "notes": ["Our DFT code projects the states on free atoms' orbitals, made orthogonal by Löwdin's method, and our own script averages over energy, so counts and shares are approximate.", "A shell's centre is the mean energy of the middle 80% of its filled states, over all its element's atoms, and its marks are the means around their 10% and 90% points. Its count includes its share of the bonds, so a formally empty shell has one too.", "Energies are from the Fermi level, and states are counted down to −17 eV. A shell may have gaps between its marks, so its centre is a mean and needn't be a level. Weight in a distant band can pull a mark far out, and the centre too.", "Densities of states are of both spins, and are converged to about 5%, except beside narrow peaks and in dips. Those at the Fermi level are averaged over about 0.1 eV, so beside a steep edge they take in its tail.", "The rest of the states lies in shells that aren't named, such as most elements' outer s, or in no orbital, as between the atoms. Most metals' empty p shells aren't projected on, so their neighbours' counts and shares take in part of that weight.", "The empty d shell of Ca is projected on for the shares, and not for the counts.", "The d shell of Ca is wide enough to take in part of the neighbours' states, so its weight at the Fermi level can be too high."], "structure": {"cell": {"a": 7.052, "b": 13.596, "c": 5.448}, "sites": [["Ca", "2a", 0, 0, 0], ["Ca", "4g", 0.1172, 0.2752, 0], ["Ca", "4h", 0.1628, 0.6031, 0.5], ["Mg", "4h", 0.149, 0.8665, 0.5], ["Al", "2c", 0, 0.5, 0]], "relaxed_in": "r²SCAN", "starting_structure": "a calculated one from the Alexandria database"}, "values": {"filled_shells": {"Al 3p": {"electrons_per_atom": 3.6, "centre_eV": -1.17, "lower_mark_eV": -2.6, "upper_mark_eV": -0.3}}, "states_at_the_fermi_level_per_eV_per_atom": 0.74, "mean_states_per_eV_per_atom_in_ranges_from_the_fermi_level": {"−1.5 to 0 eV": 0.68, "−0.3 to 0 eV": 0.78, "0 to 0.3 eV": 0.71, "0 to 1.5 eV": 0.79}, "shares_at_the_fermi_level_percent": {"Ca 3d": 55, "Al 3p": 11, "the rest": 34}, "states_at_the_fermi_level_per_eV_per_atom_of_its_element": {"Ca 3d": 0.65, "Al 3p": 0.67}}, "ground_state": {"method": "r²SCAN", "program": "our DFT code", "energy_above_hull_meV_per_atom": 55, "magnetic_order": "none"}, "notes_on_the_results": {"notes": ["Within 1.5 eV of the Fermi level the density of states, per eV and atom and averaged over about 0.1 eV, is highest (1.05) at +0.70 eV. Within 1.5 eV of the Fermi level it is lowest (0.41) at the lower end of that range."]}, "run_times": {"this_property": ["Our DFT code, r²SCAN single point with density of states, 2 runs (16 atoms, 105 k-points, 600-point k-mesh for the density of states): 39 to 42 s each on 16 vCPUs (AMD EPYC).", "Of these, the runs added for the analysis of the shells (methods run: r²SCAN) used 11 vCPU-minutes.", "Of these, the runs added for the analysis of the Fermi level (methods run: r²SCAN) used 10 vCPU-minutes.", "A calculation may also rest on runs that weren't added for it."]}}